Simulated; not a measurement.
{"formula": "NbV2MoTe8", "space_group": "Pmm2", "property": "magnetic moments under pressure", "method": {"name": "r²SCAN+rVV10, from cells of slightly less and more volume with the shape and atoms relaxed, at 0 K", "program": "dft", "known_error": "In our tests of r²SCAN on three strongly magnetic metals, the net moment's fall with pressure was within 12% of the measured one in two of them, but three times too small in YFe₂, and in 29 crystals whose d ln m/d ln V was 1 or more, another meta-GGA found no magnetic order in half, and typically differed by a factor of two in the rest."}, "notes": ["Its molecules, chains or layers are only weakly bound to one another, so the modulus, and any slope per GPa, is rough.", "The values leave out spin–orbit coupling.", "The remaining notes are on the crystal's structure and ground state.", "r²SCAN+rVV10 can give a metal moments that are too large, or that the real one lacks, and can choose the wrong order."], "caution": "Some of these results are doubtful; see the notes after them.", "values": {"log_moment_slope_with_log_volume": 1.9, "hydrostatic_bulk_modulus_GPa": 26.9}, "structure": {"cell": {"a": 3.62, "b": 13.868, "c": 6.266}, "sites": [["Nb", "1a", 0, 0, 0], ["V", "1b", 0, 0.5, 0.3436], ["V", "1d", 0.5, 0.5, 0.8437], ["Mo", "1c", 0.5, 0, 0.5213], ["Te", "2g", 0, 0.1265, 0.3486], ["Te", "2g", 0, 0.3756, 0.0105], ["Te", "2h", 0.5, 0.1339, 0.8407], ["Te", "2h", 0.5, 0.3756, 0.51]], "relaxed_in": "r²SCAN+rVV10", "starting_structure": "a calculated one, made by putting other elements into a structure from the Materials Project or the Crystallography Open Database and relaxing it with the learned potential PET-OMat"}, "ground_state": {"method": "r²SCAN+rVV10", "program": "dft", "energy_above_hull_meV_per_atom": 76, "magnetic_order": "ferrimagnetic", "kind_of_order_is_decided_in_this_method": false}, "notes_on_the_results": {"notes": ["With 2% less and more volume (steps of 0.02 in ln V), and the shape and atoms relaxed, in the same magnetic order, the pressure changes by +0.60 and −0.47 GPa, which is a bulk modulus of 26.9 GPa. Each 1% of volume changes a by 0.09%, b by 0.81% and c by 0.10%.", "The integral of the spin density's size, which is 0.38 μB per atom, changes by −4.34% when squeezed and by +3.24% when stretched, so d ln m/d ln V is 1.90. The net moment changes by +0.135 and −0.103 μB per formula unit.", "Its elastic constants give a hydrostatic bulk modulus of 29.1 GPa instead, so the modulus and any slopes are rough.", "The remaining notes are on the crystal's structure and ground state.", "The magnetic order is undecided, since the lowest states are too close to rank with confidence."]}, "run_times": {"this_property": ["r²SCAN+rVV10 relaxation in a fixed cell, 8 runs (12 atoms, 294 k-points, spin-polarised): from 86 s (3 steps) to 3.2 min (4 steps) on 16 vCPUs (Intel Xeon), summing to 19 min."]}}